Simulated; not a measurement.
{"formula": "K2P2S6", "space_group": "Immm", "property": "refractive index and optical absorption", "method": {"name": "r²SCAN+rVV10 by independent particles, moved to HSE06's gap, without excitons, local fields, phonons or spin–orbit coupling", "program": "dft", "known_error": "In our tests on 54 crystals with direct gaps over 1.2 eV, it missed the refractive index measured below the gap by 3% on average, while Abbe numbers were about a quarter too high, and absorption near the edge was often only half the measured."}, "notes": ["Local fields, which are strong in a molecule or a molecular ion, would lower the index most along its bonds, and can halve the birefringence.", "The onsets share the error of HSE06's gap. In our tests on 150 semiconductors to which it gave 1 to 4 eV, HSE06 missed the measured gap by 0.3 eV on average, and was up to about 1 eV too narrow in ionic ones.", "Coordinates of k are in the reciprocal axes of the conventional cell.", "The remaining notes are on the crystal's structure and ground state.", "The gap in r²SCAN+rVV10 is typically 20 to 30% too narrow, by our tests."], "structure": {"cell": {"a": 6.828, "b": 8.119, "c": 9.081}, "sites": [["K", "4g", 0, 0.2581, 0], ["P", "4i", 0, 0, 0.3383], ["S", "4h", 0, 0.1926, 0.5], ["S", "8m", 0.2478, 0, 0.2266]], "relaxed_in": "r²SCAN+rVV10", "starting_structure": "a calculated one from the Open Quantum Materials Database"}, "values": {"refractive_index_at_long_wavelengths": 2.11, "electronic_permittivity": 4.45, "refractive_index_at_589_nm": 2.21, "refractive_index_at_589_nm_by_polarisation": {"along a": 2.3, "along b": 2.05, "along c": 2.27}, "birefringence_at_long_wavelengths": 0.207, "birefringence_at_589_nm": 0.259, "abbe_number": null, "onset_of_direct_absorption_at_1_per_μm_eV": 2.91, "onset_above_band_gap_eV": 0.28, "onset_of_direct_absorption_at_10_per_μm_eV": 3.57, "direct_absorption_at_589_nm_per_μm": 0, "efficiency_of_an_ideal_solar_cell_0.5_μm_thick_by_direct_absorption_percent": 6.1}, "ground_state": {"method": "r²SCAN+rVV10", "program": "dft", "energy_above_hull_meV_per_atom": 0, "magnetic_order": "none"}, "notes_on_the_results": {"notes": ["Every transition is moved up by 0.74 eV, which makes the least direct gap 2.65 eV, as in HSE06. That is also its band gap, to within 0.02 eV.", "The transition across r²SCAN+rVV10's least direct gap, at the zone-boundary point k = (0, 0.5, 0.5), is forbidden or nearly so: its Kane energy 2|p|²/m is under 0.01 eV. The first transition at that point whose mean Kane energy is 1 eV or more lies 0.99 eV higher.", "Some polarisation reaches 1 per μm at 2.86 eV, and at 3.24 eV all of them do, a spread of 0.37 eV. By axis, it is first reached at 2.86 eV along a, 3.12 eV along b and 3.24 eV along c.", "Up to 10 eV, the mean ε₂, smoothed by 0.1 eV, has peaks of 3.1 at 4.8 eV, 3.9 at 6.7 eV and 9.3 at 9.0 eV.", "The mean index rises by 0.0974 from 656 to 486 nm, for an Abbe number of 12.4, which doesn't count, since the crystal absorbs at or near those wavelengths.", "Sunlight (AM1.5G) offers 4.7 mA/cm² above the band gap of 2.63 eV, of which a film 500 nm thick on a mirror, with no reflection at its front, absorbs 2.8. With only the radiative loss of a perfect absorber with that gap, a film's efficiency would be 6.1%.", "The remaining notes are on the crystal's structure and ground state.", "The crystal's relaxation began in space group C2/m with 10 atoms in the primitive cell, and ended within 0.03 Å of the higher symmetry of space group Immm."]}, "run_times": {"this_property": ["HSE06 single point with band energies (10 atoms, 45 k-points, bands at 7 k-points): 23 s on 16 vCPUs (Intel Xeon).", "r²SCAN+rVV10 single point with independent-particle optics (10 atoms, 4×4×4 k-mesh, 79 bands, k·p interpolation between the k-points): 40 s on 4 vCPUs (Intel Xeon).", "r²SCAN+rVV10 single point with independent-particle optics (10 atoms, 4×4×4 k-mesh, 1 k-point for the optics, 18 empty bands): 21 s on 4 vCPUs (Intel Xeon).", "Together these used 10 vCPU-minutes."]}}